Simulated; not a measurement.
{"formula": "C7H6N4O4", "space_group": "P-1", "property": "Bader charges", "method": {"name": "r²SCAN+rVV10, with Bader's analysis of the density", "program": "our DFT code", "known_error": "In our tests on over 100 crystals, our DFT code's and VASP's mean charges of an element differed by 0.01 e in the median, and by about 0.3 e at most, in perchlorates, where our DFT code's match a calculation with all the electrons."}, "notes": ["Sites are numbered by element in the order of the structure's list, and are given only where an element's atoms differ by 0.05 e or more.", "A Bader charge is not an oxidation state: in a salt it's usually smaller, and in an alloy it also counts how the atoms share the space.", "Our own script averages the atoms' charges, and gives any maximum of the density on a bond between two like atoms of a non-metal or metalloid to those atoms."], "caution": "The crystal's structure or ground state is in some doubt; see the notes after the results.", "structure": {"cell": {"a": 4.508, "b": 9.301, "c": 9.624, "alpha": 89.48, "beta": 94.9, "gamma": 102.12}, "sites": [["C", "2i", 0.0124, 0.2438, 0.3834], ["C", "2i", 0.0271, 0.2464, 0.1345], ["C", "2i", 0.1095, 0.1845, 0.2635], ["C", "2i", 0.127, 0.6413, 0.8755], ["C", "2i", 0.1556, 0.6464, 0.6255], ["C", "2i", 0.2174, 0.588, 0.754], ["C", "2i", 0.2699, 0.0669, 0.2643], ["H", "2i", 0.0865, 0.2014, 0.0402], ["H", "2i", 0.1879, 0.5974, 0.9758], ["H", "2i", 0.2301, 0.6065, 0.5321], ["H", "2i", 0.3259, 0.0144, 0.3605], ["H", "2i", 0.4457, 0.1145, 0.9412], ["H", "2i", 0.4707, 0.1398, 0.7593], ["O", "2i", 0.0474, 0.763, 0.3812], ["O", "2i", 0.2781, 0.1215, 0.5453], ["O", "2i", 0.3702, 0.397, 0.8714], ["O", "2i", 0.5119, 0.4439, 0.663], ["N", "2i", 0.0845, 0.1974, 0.5244], ["N", "2i", 0.3468, 0.0225, 0.1464], ["N", "2i", 0.3779, 0.4688, 0.7631], ["N", "2i", 0.476, 0.9093, 0.1495]], "relaxed_in": "r²SCAN+rVV10", "starting_structure": "a measured one from the Crystallography Open Database"}, "values": {"mean_charges_e": {"C": 0.17, "H": 0.25, "O": -0.5, "N": -0.17}, "charges_of_unlike_sites_e": {"C1": 0.28, "C2": 0.01, "C3": 0.02, "C4": 0.01, "C5": 0.05, "C6": 0.28, "C7": 0.59, "H1": 0.1, "H2": 0.14, "H3": 0.17, "H4": 0.12, "H5": 0.48, "H6": 0.48, "N1": 0.34, "N2": -0.71, "N3": 0.34, "N4": -0.68}, "mean_basin_volumes_Å3": {"C": 9.5, "H": 4.4, "O": 15.1, "N": 10.6}}, "ground_state": {"method": "r²SCAN+rVV10", "program": "our DFT code", "energy_above_hull_meV_per_atom": 545, "magnetic_order": "none"}, "notes_on_the_results": {"notes": ["The remaining notes are on the crystal's structure and ground state.", "Its volume ends 9% smaller than in the measured structure from which it began. The calculation leaves out thermal and zero-point expansion.", "In our tests on crystals of molecules, so narrow a gap in r²SCAN+rVV10 was typically 25 to 40% narrower than HSE06's, which may itself be too narrow."]}, "run_times": {"this_property": ["Our DFT code, r²SCAN+rVV10 single point with Bader charges (42 atoms, 96 k-points): 24 s on 16 vCPUs (AMD EPYC)."]}}